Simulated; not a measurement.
{"formula": "NaYSi2O6", "space_group": "C2/c", "property": "band gap", "method": {"name": "HSE06, without phonons or spin–orbit coupling, but for the values that name the coupling", "program": "dft"}, "values": {"band_gap_eV": 6.75, "gap_type": "direct", "valence_top_at": "Γ", "conduction_bottom_at": "Γ", "least_direct_gap_eV": 6.75, "band_gap_with_spin_orbit_eV": 6.75}, "structure": {"cell": {"a": 8.194, "b": 10.422, "c": 17.525, "beta": 100.31}, "sites": [["Na", "4e", 0, 0.1216, 0.25], ["Na", "8f", 0.182, 0.1897, 0.0836], ["Y", "4e", 0, 0.6078, 0.25], ["Y", "8f", 0.1908, 0.4507, 0.5713], ["Si", "8f", 0.0092, 0.172, 0.5998], ["Si", "8f", 0.1319, 0.3279, 0.3979], ["Si", "8f", 0.2336, 0.1191, 0.7436], ["O", "8f", 0.0017, 0.3228, 0.8785], ["O", "8f", 0.0235, 0.4011, 0.4517], ["O", "8f", 0.0608, 0.0886, 0.6807], ["O", "8f", 0.0913, 0.1794, 0.3833], ["O", "8f", 0.1255, 0.4037, 0.3146], ["O", "8f", 0.1551, 0.1176, 0.9527], ["O", "8f", 0.1727, 0.1577, 0.5556], ["O", "8f", 0.2159, 0.4964, 0.1969], ["O", "8f", 0.2286, 0.2603, 0.7779]], "relaxed_in": "r²SCAN", "starting_structure": "a calculated one from the Materials Project"}, "ground_state": {"method": "r²SCAN", "program": "dft", "energy_above_hull_meV_per_atom": 3, "band_gap_eV": 5.69, "magnetic_order": "none"}, "notes_on_the_results": {"notes": ["Spin–orbit coupling doesn't change the gap in r²SCAN on this structure, and so is taken not to change HSE06's."], "on_the_method": {"known_error": "In our tests on 19 crystals other than halides to which it gave over 6 eV, HSE06 missed the measured gap, mostly an edge of absorption, by 0.65 eV on average, and was usually too narrow."}}, "run_times": {"this_property": ["HSE06 single point with band energies (60 atoms, 9 k-points, bands at 6 k-points): 54 s on 16 vCPUs (Intel Xeon).", "r²SCAN+SOC single point with band energies (60 atoms, 18 k-points, with a search for the band edges over many further k-points): 85 s on 16 vCPUs (Intel Xeon).", "Together these used 37 vCPU-minutes.", "Of these, the runs added for a study of the band edges with spin–orbit coupling (methods run: r²SCAN+SOC) used 23 vCPU-minutes.", "A calculation may also rest on runs that weren't added for it."]}}